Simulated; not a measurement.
{"formula": "HfZrO4", "space_group": "P-1", "property": "a dopant's or impurity's charge states, levels and formation energy", "of": {"defect": "Sc on Hf's site"}, "series": ["Guests on Hf's site in HfZrO4 (P-1)", "Sc on Hf's site in different crystals"], "results": {"r²SCAN": {"method": {"name": "r²SCAN supercell at one k-point, searched from several starting structures in PBEsol, corrected for its size, and set against HSE06's band edges, with the energies of the states that are stable or nearly so from a larger supercell of 144 atoms", "program": "VASP 6.6.1 for the supercells and the alignment of the band edges, and our DFT code for the host's permittivities, gap in HSE06 and competing phases, with our own scripts for the search, the relaxations and the size correction", "known_error": "As it's run here, 23 levels of single acceptors were 0.20 eV from measured ones on average, or 48% of their mean depth, and mostly too deep. It gave no value for 1 more, which may be the harder ones. The tests of the method as it's run here weren't blind: the calculation, and our rules for which values count, were refined after results on those cases had been seen, though nothing was fitted to them. With earlier builds and no larger supercell, a blind test missed our pass mark on 15 acceptors, whose depths were 0.20 eV from measured ones on average (75% of the mean depth), and mostly too large. Formation energies were checked only for 8 interstitial 3d metals in Si, and were 0.43 eV (16%) from measured ones on average, and mostly too low.", "formation_energies": "They are VASP's, all lowered by 0.26 eV, which is our DFT code's difference from it on single points at a charge of −1, each with its own elements. That is because VASP's PAW files here are lighter. At a charge of +2 the shifted energy still lies about 0.18 eV above our DFT code's."}, "values": {"host_band_gap_in_HSE06_eV": 5.38, "stable_charges": [1, -1], "further_charges_may_be_stable": true, "transition_levels": [{"charges": "+1/-1", "above_valence_band_eV": 0.78, "below_conduction_band_eV": 4.6}], "formation_energy_with_fermi_level_at_valence_band_top_eV": {"+1": 0.93}, "formation_energy_with_fermi_level_in_mid_gap_eV": -0.19, "growth_for_these_energies": {"favours_the_defect": "most", "chemical_potentials_from_elements_at_0_K_eV": {"Sc": -8.01, "Hf": -9.21}, "in_equilibrium_with": ["O₂ gas at 1000 K and 1 bar", "solid HfO₂ from the Materials Project", "solid Sc₂O₃ from the Materials Project"]}}, "bader_charges": {"method": "Bader's partition of r²SCAN's density in our DFT code, on VASP's structures and spins, in units of e. They are usually much smaller than formal charges.", "by_the_cell's_charge": {"+2": {"guest": 2.1, "atom_that_it_replaces": 2.73, "nearest_neighbours": [{"element": "O", "count": 7, "mean_charge": -1.1, "in_the_perfect_crystal": -1.36}]}, "+1": {"guest": 2.11, "atom_that_it_replaces": 2.73, "nearest_neighbours": [{"element": "O", "count": 7, "mean_charge": -1.18, "in_the_perfect_crystal": -1.36}]}, "−1": {"guest": 2.12, "atom_that_it_replaces": 2.73, "nearest_neighbours": [{"element": "O", "count": 7, "mean_charge": -1.35, "in_the_perfect_crystal": -1.36}]}}}, "second_code": {"method": "Our DFT code repeated the stable states in r²SCAN as single points on VASP's structures and spins, with its own PAW files and its own energies of the elements. It then searched each for a lower electronic state, with the spin free and the atoms held. The structures, the band edges, any change in a larger supercell and any hydrogen-like estimate are taken from the first calculation, so those aren't checked.", "levels_above_valence_band": {"(+1/−1)": {"VASP_eV": 0.78, "dft_eV": 0.82, "difference_as_percent_of_the_gap": 0.8}}, "formation_energy_from_the_elements_in_mid_gap": {"dft_eV": 1.01, "difference_as_percent": -20.3}, "search_by_charge": {"+2": "It found no state more than 0.05 eV lower.", "+1": "It found no state more than 0.05 eV lower.", "−1": "It found no state more than 0.05 eV lower."}}}, "HSE06": {"method": {"name": "HSE06 supercell at one k-point, with the atoms relaxed from where r²SCAN left them after a search in PBEsol, and corrected for its size, with r²SCAN's changes of energy in a larger supercell of 144 atoms", "program": "Our DFT code, after the semilocal runs in VASP 6.6.1, with our own scripts for the search, the relaxations and the size correction", "known_error": "As it's run here, 22 levels of single acceptors were 0.12 eV from measured ones on average, or 29% of their mean depth. It gave no value for 2 more, which may be the harder ones. The tests of the method as it's run here weren't blind: the calculation, and our rules for which values count, were refined after results on those cases had been seen, though nothing was fitted to them."}, "values": {"host_band_gap_eV": 5.45, "stable_charges": [1, -1], "further_charges_may_be_stable": true, "transition_levels": [{"charges": "+1/-1", "above_valence_band_eV": 0.96, "below_conduction_band_eV": 4.48}]}}, "DD-RSH-CAM": {"method": {"name": "DD-RSH-CAM supercell at one k-point, with the atoms relaxed from where r²SCAN left them after a search in PBEsol, and corrected for its size, with r²SCAN's changes of energy in a larger supercell of 144 atoms", "program": "Our DFT code, after the semilocal runs in VASP 6.6.1, with our own scripts for the search, the relaxations and the size correction", "known_error": "As it's run here, 20 levels of single acceptors were 0.53 eV from measured ones on average, or 122% of their mean depth, and mostly too deep. We count that as a miss. It gave no value for 4 more, which may be the harder ones. The tests of the method as it's run here weren't blind: the calculation, and our rules for which values count, were refined after results on those cases had been seen, though nothing was fitted to them."}, "values": {"host_band_gap_eV": 6.53, "stable_charges": [1, -1], "further_charges_may_be_stable": true, "transition_levels": [{"charges": "+1/-1", "above_valence_band_eV": 1.67, "below_conduction_band_eV": 4.85}]}}}, "formation_energy_from_the_elements_in_mid_gap": {"about": "The guest comes from its element at 0 K, and any atom that it replaces returns to its own, so no compound limits their chemical potentials. The Fermi level is in the middle of HSE06's gap, and each method has its own lowest charge there. The elements have r²SCAN's structures and magnetic orders in each method, but for weak moments and moves worth under 0.05 eV, and any change that r²SCAN found in a larger supercell is added in each. Unless it's noted otherwise, the r²SCAN and rev-vdW-DF2 values are VASP's, shifted by our DFT code's difference from it on single points in r²SCAN. The HSE06 value comes from the same code and supercells as its levels, with no dispersion forces. The rev-vdW-DF2 value comes from single points in VASP on r²SCAN's structures and spins, at each charge within 0.5 eV of the lowest in r²SCAN. HSE06's and rev-vdW-DF2's formation energies haven't been checked against measurements. HSE06's value rests on elemental Hf and Sc, and a hybrid is poorly suited to a metal with partly filled d bands. The shift of VASP's values is 0.26 eV downwards.", "r²SCAN": {"program": "VASP, shifted towards our DFT code", "charge": -1, "energy_eV": 1.01}, "HSE06": {"program": "our DFT code", "charge": -1, "energy_eV": 0.93, "by_charge_with_fermi_level_at_valence_band_top_eV": {"+1": 1.72, "−1": 3.65}}, "rev-vdW-DF2": {"program": "VASP, shifted towards our DFT code", "charge": -1, "energy_eV": 0.79}, "agreement": {"on_the_sign": "they agree", "spread_eV": 0.22}}, "explaining_quantities": {"about": "These are for the first supercell, and the charges that came out stable, except those whose energy is only an estimate. Each functional relaxes from the last one's structure, and stops once it's predicted to gain under 8 meV more (16 in r²SCAN, after its first step), so distances may be a few hundredths of an Å off its own minimum, or still the last one's. One k-point can split bonds that should be equal, by as much as 6% for a soft centre in a narrow gap, and so a splitting of that size doesn't show a real distortion. A guest's move off its site may be false too. Orbitals are Kohn–Sham ones at the supercell's one k-point, which misses the band edges, and count from that functional's own valence-band top with no correction for the cell's charge, so they aren't transition levels. The nearest atoms needn't all be bonded.", "host_band_edges_on_r²SCAN's_structure_with_the_mean_potentials_aligned": {"r²SCAN": {"valence_band_top_eV": 0.0, "conduction_band_bottom_eV": 4.29}, "HSE06": {"valence_band_top_eV": -0.7, "conduction_band_bottom_eV": 4.68}}, "host_static_permittivity_in_r²SCAN_principal_values": [15.5, 19.6, 21.4], "r²SCAN": {"moments_and_shares": "within VASP's atomic spheres", "nearest_atoms_of_the_replaced_atom_Å": {"O": [2.04, 2.05, 2.13, 2.14, 2.15, 2.23, 2.25]}, "by_charge": {"+2": {"is_settled": false, "nearest_atoms_Å": {"O": [2.07, 2.09, 2.1, 2.17, 2.18, 2.2, 2.21]}, "guest_off_its_site_Å": 0.33, "largest_move_of_a_host_atom_Å": 0.87, "the_cell's_moment_μB": 1, "moment_on_the_guest_μB": -0.01, "highest_filled_orbital": {"eV": -0.1, "percent_on_the_guest": 0}, "lowest_empty_orbital": {"eV": 0.61, "percent_on_the_guest": 0}}, "+1": {"no_atom_moved_in_this_functional": true, "nearest_atoms_Å": {"O": [2.06, 2.08, 2.1, 2.13, 2.22, 2.24, 2.27]}, "guest_off_its_site_Å": 0.2, "largest_move_of_a_host_atom_Å": 0.91, "the_cell's_moment_μB": 0, "highest_filled_orbital": {"eV": -0.02, "percent_on_the_guest": 0}, "lowest_empty_orbital": {"eV": 3.47, "percent_on_the_guest": 1}}, "-1": {"no_atom_moved_in_this_functional": true, "nearest_atoms_Å": {"O": [2.06, 2.06, 2.17, 2.17, 2.21, 2.27, 2.33]}, "guest_off_its_site_Å": 0.02, "largest_move_of_a_host_atom_Å": 0.06, "the_cell's_moment_μB": 0, "highest_filled_orbital": {"eV": -0.01, "percent_on_the_guest": 0}, "lowest_empty_orbital": {"eV": 4.52, "percent_on_the_guest": 1}}}}, "HSE06": {"moments_and_shares": "Hirshfeld's and Voronoi's, in our DFT code", "nearest_atoms_of_the_replaced_atom_Å": {"O": [2.05, 2.06, 2.14, 2.14, 2.16, 2.24, 2.25]}, "by_charge": {"+3": {"is_settled": false, "nearest_atoms_Å": {"O": [2.04, 2.1, 2.11, 2.13, 2.17, 2.18, 2.26]}, "guest_off_its_site_Å": 0.33, "largest_move_of_a_host_atom_Å": 1.16, "the_cell's_moment_μB": 0, "highest_filled_orbital": {"eV": -0.11, "percent_on_the_guest": 0}, "lowest_empty_orbital": {"eV": 4.39, "percent_on_the_guest": 2}}, "+2": {"is_settled": false, "nearest_atoms_Å": {"O": [2.05, 2.08, 2.09, 2.15, 2.16, 2.19, 2.24]}, "guest_off_its_site_Å": 0.34, "largest_move_of_a_host_atom_Å": 1.24, "the_cell's_moment_μB": 1, "moment_on_the_guest_μB": 0.0, "highest_filled_orbital": {"eV": -0.08, "percent_on_the_guest": 0}, "lowest_empty_orbital": {"eV": 2.2, "percent_on_the_guest": 0}}, "+1": {"nearest_atoms_Å": {"O": [2.06, 2.08, 2.09, 2.12, 2.21, 2.23, 2.24]}, "guest_off_its_site_Å": 0.2, "largest_move_of_a_host_atom_Å": 0.93, "the_cell's_moment_μB": 0, "highest_filled_orbital": {"eV": -0.01, "percent_on_the_guest": 0}, "lowest_empty_orbital": {"eV": 5.2, "percent_on_the_guest": 1}}, "-1": {"nearest_atoms_Å": {"O": [2.06, 2.06, 2.15, 2.18, 2.2, 2.28, 2.33]}, "guest_off_its_site_Å": 0.03, "largest_move_of_a_host_atom_Å": 0.05, "the_cell's_moment_μB": 0, "highest_filled_orbital": {"eV": -0.01, "percent_on_the_guest": 0}, "lowest_empty_orbital": {"eV": 5.71, "percent_on_the_guest": 1}}}}, "DD-RSH-CAM": {"moments_and_shares": "Hirshfeld's and Voronoi's, in our DFT code", "nearest_atoms_of_the_replaced_atom_Å": {"O": [2.05, 2.06, 2.13, 2.14, 2.15, 2.26, 2.26]}, "by_charge": {"+3": {"is_settled": false, "nearest_atoms_Å": {"O": [2.04, 2.1, 2.12, 2.14, 2.16, 2.16, 2.26]}, "guest_off_its_site_Å": 0.32, "largest_move_of_a_host_atom_Å": 1.2, "the_cell's_moment_μB": 0, "highest_filled_orbital": {"eV": -0.11, "percent_on_the_guest": 0}, "lowest_empty_orbital": {"eV": 5.72, "percent_on_the_guest": 2}}, "+2": {"is_settled": false, "nearest_atoms_Å": {"O": [2.02, 2.08, 2.09, 2.15, 2.16, 2.18, 2.23]}, "guest_off_its_site_Å": 0.35, "largest_move_of_a_host_atom_Å": 1.36, "the_cell's_moment_μB": 1, "moment_on_the_guest_μB": 0.0, "highest_filled_orbital": {"eV": -0.08, "percent_on_the_guest": 0}, "lowest_empty_orbital": {"eV": 3.76, "percent_on_the_guest": 1}}, "+1": {"nearest_atoms_Å": {"O": [2.06, 2.08, 2.08, 2.13, 2.2, 2.24, 2.24]}, "guest_off_its_site_Å": 0.21, "largest_move_of_a_host_atom_Å": 0.93, "the_cell's_moment_μB": 0, "highest_filled_orbital": {"eV": -0.02, "percent_on_the_guest": 0}, "lowest_empty_orbital": {"eV": 6.33, "percent_on_the_guest": 1}}, "-1": {"nearest_atoms_Å": {"O": [2.06, 2.06, 2.14, 2.18, 2.19, 2.29, 2.34]}, "guest_off_its_site_Å": 0.03, "largest_move_of_a_host_atom_Å": 0.05, "the_cell's_moment_μB": 0, "highest_filled_orbital": {"eV": -0.02, "percent_on_the_guest": 0}, "lowest_empty_orbital": {"eV": 6.79, "percent_on_the_guest": 0}}}}}, "structure": {"host": {"relaxed_in": "r²SCAN", "relaxed_by": "our DFT code", "cell": {"a": 5.133, "b": 5.204, "c": 5.312, "alpha": 89.89, "beta": 80.57, "gamma": 89.85}, "sites": [["Hf", "2i", 0.2229, 0.4587, 0.2084], ["Zr", "2i", 0.2246, 0.0427, 0.7095], ["O", "2i", 0.0505, 0.7554, 0.9784], ["O", "2i", 0.052, 0.7403, 0.4782], ["O", "2i", 0.4289, 0.167, 0.3435], ["O", "2i", 0.4318, 0.3345, 0.8447]], "starting_structure": "an ordered model of a disordered alloy, made by putting other elements into a structure from the Materials Project or the Crystallography Open Database and relaxing it with the learned potential PET-OMat"}, "defect_in_r²SCAN": {"supercell_vectors_Å": [[-6.006, 5.199, -5.218], [-6.042, -5.209, -5.214], [-3.35, 0.023, 10.493]], "the_16_nearest_atoms_from_the_guest_by_charge_Å": {"+2, not settled": [["O", -1.39, -1.18, -0.97], ["O", -0.39, 1.43, 1.48], ["O", -0.85, 1.52, -1.17], ["O", -0.74, -1.15, 1.69], ["O", 1.07, -0.71, -1.76], ["O", 1.85, -0.92, 0.74], ["O", 2.16, 0.34, 0.31], ["Zr", -1.92, 2.57, 0.48], ["Hf", -2.42, 0.4, -2.14], ["O", -3.14, 1.05, -0.27], ["Zr", -1.94, -2.68, 0.49], ["Zr", -0.1, -2.22, -2.51], ["Hf", -1.44, 0.37, 3.1], ["Hf", 2.81, 0.25, -2.21], ["Zr", 0.69, -2.28, 2.78], ["O", 1.65, 1.85, -2.72]], "+1": [["O", -0.58, 1.35, 1.44], ["O", 1.83, 0.92, -0.34], ["O", 1.19, -1.72, -0.21], ["O", -1.03, 1.38, -1.24], ["O", -1.49, -1.26, -1.05], ["O", -0.88, -1.22, 1.65], ["O", 1.11, -1.17, -1.6], ["Zr", -2.13, 2.44, 0.42], ["Hf", -2.6, 0.27, -2.22], ["Hf", 2.67, 0.28, -2.16], ["Hf", -1.64, 0.27, 3.06], ["Zr", -2.08, -2.76, 0.41], ["O", -3.36, 0.98, -0.36], ["Zr", -0.43, -2.41, -2.6], ["O", 1.35, 1.62, -2.93], ["Zr", 0.48, -2.4, 2.74]], "-1": [["O", 1.15, -1.55, 0.73], ["O", 1.74, 1.07, -0.29], ["O", 0.75, -0.67, -1.92], ["O", -0.67, 1.47, 1.46], ["O", -1.62, -1.13, -0.98], ["O", -1.14, 1.56, -1.2], ["O", -1.19, -1.07, 1.7], ["Hf", 2.44, 0.41, -2.16], ["Zr", -0.46, -2.16, -2.59], ["Zr", 0.43, -2.16, 2.62], ["Zr", -2.22, 2.56, 0.45], ["Zr", -2.23, -2.59, 0.45], ["Hf", -2.66, 0.41, -2.15], ["Hf", -1.78, 0.42, 3.06], ["O", -3.44, 1.06, -0.25], ["O", 1.28, 1.92, -2.89]]}}}, "notes": {"on all the methods": ["Charges from +3 to −1 were calculated, in a supercell of 72 atoms whose images lie 9.5 Å apart. There, at one mean-value k-point, away from Γ, VASP relaxed 83 defect structures with PBEsol, and then, with r²SCAN, the best at each charge that the defect held. A relaxation stops, often at its first step in the second functional, once it is predicted to gain under 4 meV more in the first or 8 meV in the second (16 after its first step), and that gain is counted. One that runs out of steps may have up to 50 meV left. The size correction (after Kumagai and Oba) uses a static permittivity of 16 to 21 by axis. Of the structures in PBEsol, 28 began from random distortions, at charges of +2, +1 and −1, and 20 of these came to no usable end. Where PBEsol left other forms near the best there, the lowest few were relaxed in r²SCAN too. That stage found no clearly lower state that is counted.", "Only the nearest neighbours are listed, so longer bonds may be left out.", "Every value leaves out spin–orbit coupling, which in r²SCAN hardly changes the host's gap.", "The host was relaxed with its symmetry kept. On a coarser k-mesh that both codes took, VASP's gap with the supercell's PAW files differs from our DFT code's in HSE06 by −0.027 eV (−0.5%), and in DD-RSH-CAM by −0.047 eV (−0.7%). The conduction-band bottom is set by our DFT code's gap, so depths below it from VASP's cells would change by as much against VASP's own.", "DD-RSH-CAM's share of exact exchange comes from the electronic permittivity in r²SCAN, and wasn't made self-consistent. Fitted to the screening in the random-phase approximation on r²SCAN's bands, its inverse range is 1.49 Å⁻¹.", "The search can still miss a lower structure. In 91 settled defects of a random sample, twelve further random starting structures at each charge that they held lowered the least energy at some Fermi level by over 0.1 eV in 11, in r²SCAN's first supercell. The median of those falls was 0.4 eV (17% of the gap), and the largest 1.9 eV. Counting unstable charges too, 27 of 424 states fell by over 0.1 eV. This record's values include no such further random structures.", "To scale any error here, 0.1 eV is 1.9% of this crystal's gap in HSE06. The tests and other runs of ours that the methods' notes cite mostly used earlier builds of the programs."], "on r²SCAN": ["Aligned by the mean electrostatic potential, HSE06's valence-band top lies 0.70 eV below r²SCAN's, and its conduction-band bottom 0.39 eV above r²SCAN's, whose gap is 4.29 eV with the supercell's settings. Unless it is said below, a deep level stays put while those edges move, so its depth changes by that edge's shift.", "With r²SCAN, VASP also relaxed the states that are stable or nearly so in a larger supercell, of 144 atoms whose images lie 12.4 Å apart, and corrected them likewise. That changed their energies by +0.06 eV at +2, +0.08 eV at +1, +0.01 eV at 0 with the hole trapped and +0.01 eV at −1. The results include those changes, while the structures and the relaxation that follows a capture are the first cell's. Any other charge takes the change of the nearest one that was repeated without a trapped carrier. Counting from the valence-band top, the first cell alone gave (+2/+1) at 0.28 eV; (+1/−1) at 0.82 eV. Not all of that is settled.", "The level (+1/−1) takes more than one electron at once, but there the charge 0 lies 0.05 eV higher with its hole self-trapped (and its self-interaction taken out), so near that a negative U isn't shown.", "At a charge of −1, it has 7 O at 2.06 to 2.33 Å, where Hf had 7 O at 2.04 to 2.25 Å. At a charge of +1, it has 7 O at 2.06 to 2.27 Å, where Hf had 7 O at 2.04 to 2.25 Å, and one O atom has moved 0.9 Å off its site, and two O have formed a bond of 1.50 Å. At a charge of +2, with one unpaired electron and 71% of the atoms' spin on two O, it has 7 O at 2.07 to 2.21 Å, where Hf had 7 O at 2.04 to 2.25 Å, and lies 0.3 Å off the site, and 2 O atoms have moved 0.8 to 0.9 Å off their sites, and two O have formed a bond of 1.37 Å.", "The following capture's numbers are only for information, and aren't settled, since one of its two states is never stable. At a charge of 0 the defect can capture an electron from the conduction-band bottom, which frees 4.65 eV. The atoms then move, by 2.1 amu^½ Å in mass-weighted distance, and give 1.04 eV to phonons, so the emission peaks at 3.60 eV. Of that relaxation, 0.34 eV is the correction for the cell's size, mostly for the ions' polarisation beyond it. The motion and its forces are only those within the cell. By the forces that set off that motion, the phonons' mean energy is 54 meV, and so the Huang–Rhys factor is 19. That makes the band 0.56 eV wide at half its height in the cold, and 0.63 eV at 300 K. The two states' parabolas cross 3.1 eV up, which is the classical barrier to capture without light. Any error in HSE06's gap passes into these energies. This capture is at the level (0/−1), 0.73 eV above the valence-band top and 4.65 eV below the conduction-band bottom. That isn't among the levels above, since the state at a charge of 0 misses being stable by 0.05 eV where it comes nearest. In that state the hole traps itself. 67% of its orbital is on one O, with 6% on another O nearby. The first O's 2 bonds to Zr, of 2.04 to 2.11 Å, lengthen by 0.12 Å, and its bond to Sc, of 2.06 Å, lengthens by 0.11 Å.", "Where Sc has a partly filled d or f shell, its levels are less sure, since r²SCAN misplaces such a shell.", "At a charge of +2 the last hole lies on the host, is repelled by the defect, and is bound by less than the valence-band top moves from r²SCAN to HSE06, so that charge isn't counted. Whether a charge more positive than +1 is stable isn't known, since that turns on an energy that this method can't give.", "These numbers aren't settled, and are only for information. With the Fermi level at the valence-band top, the formation energy came out at 0.63 eV at a charge of +2. Counted from the valence-band top, the runs put the level (+2/+1) at 0.30 eV.", "With the Fermi level at the valence-band top, the formation energy is 1.76 eV at a charge of 0. By these runs that charge is never stable.", "O₂ is taken as no richer than at 1000 K and 1 bar, and all else is at 0 K. With the Fermi level less than 2.88 eV below the conduction-band bottom its energy is below zero, so it would form until it had pushed the Fermi level back.", "HSE06 often makes so wide a gap too narrow, by a few tenths of an eV or, in the widest, by over 2 eV, so levels may lie further from one edge or both than is given, and one just inside the true gap may be missed. The edges' error also passes into the formation energies of charged states, and of those with a shallow or localised carrier.", "The chemical potentials rest on energies at 0 K in r²SCAN, by our DFT code, of the elements, the host and any competing phases, each relaxed within its symmetry and searched for lower magnetic states in small cells. Those phases were picked from lists of known and predicted crystals by earlier calculations and learned potentials' estimates, so one may have been missed. Unmeasured cells that seem to be only the host with a little of the guest weren't counted.", "This Sc has no valence electron left to give once the defect's charge is −1, so at +1 the further holes are on the host's atoms."], "on HSE06": ["Our DFT code then relaxed the perfect cell and five of the defect's structures in HSE06, on the same lattice. The perfect cell's atoms moved by up to 0.02 Å, which gained 0.10 eV, and the defect's structures were given the same moves beforehand. The valence-band top and the gap of 5.45 eV are HSE06's by our DFT code for the crystal's own cell, whose atoms were relaxed likewise, but on a k-mesh and with its symmetry kept. That widened the gap by 0.07 eV.", "A charge of +3 or +2 isn't counted, since in r²SCAN the last carrier at +2 lies on the host, and is repelled by the defect.", "At each structure's end our DFT code searched for a lower electronic state, with the net spin free. The atoms were held in that search, so it can miss a state that is lower only once they have moved. For the states that count it found none more than 0.03 eV lower.", "With r²SCAN, VASP also relaxed the states that are stable or nearly so in a larger supercell, of 144 atoms whose images lie 12.4 Å apart, and corrected them likewise. That changed their energies by +0.06 eV at +2, +0.08 eV at +1, +0.01 eV at 0 and +0.01 eV at −1. HSE06 wasn't run in that cell, and its energies at those charges are given the same changes. Any other charge takes the change of the nearest one that was repeated without a trapped carrier. Where its own hole is spread and not trapped, that state takes the change of the one without it.", "As the Fermi level rises through the gap, the defect's charge seems to go from +3 to +2, then +1, then −1. (+3/+2) isn't settled, and came out 0.03 eV above the valence-band top and 5.42 eV below the conduction-band bottom. (+2/+1) isn't settled, and came out 0.41 eV above the valence-band top and 5.04 eV below the conduction-band bottom. (+1/−1) lies 0.96 eV above the valence-band top and 4.48 eV below the conduction-band bottom. It takes more than one electron at once (negative U), and there the charge 0 lies 0.39 eV higher.", "Counting from the valence-band top, the study from r²SCAN's energies, in HSE06's gap of 5.38 eV on r²SCAN's structure, has (+2/+1) at 0.30 eV; (+1/−1) at 0.78 eV. Not all of that study's levels are settled.", "At a charge of −1, it has 7 O at 2.06 to 2.33 Å, where Hf had 7 O at 2.05 to 2.25 Å. At a charge of +1, it has 7 O at 2.06 to 2.24 Å, where Hf had 7 O at 2.05 to 2.25 Å, and one O atom has moved 0.9 Å off its site, and two O have formed a bond of 1.45 Å. At a charge of +2, with one unpaired electron and 88% of the atoms' spin on two O, it has 7 O at 2.05 to 2.24 Å, where Hf had 7 O at 2.05 to 2.25 Å, and lies 0.3 Å off the site, and one O atom has moved 1.2 Å off its site, and two O have formed a bond of 1.31 Å. At a charge of +3, it has 7 O at 2.04 to 2.26 Å, where Hf had 7 O at 2.05 to 2.25 Å, and lies 0.3 Å off the site, and 2 O atoms have moved 0.9 to 1.2 Å off their sites, and two O have formed a bond of 1.43 Å.", "The defect's own relaxation in HSE06 gained 1.31 eV at +3, 0.22 eV at +2, 0.06 eV at +1, 0.03 eV at 0 and 0.01 eV at −1.", "The following capture's numbers are only for information, and aren't settled, since one of its two states isn't counted as stable. At a charge of 0 the defect can capture an electron from the conduction-band bottom, which frees 4.87 eV. Of that relaxation, 0.36 eV is the correction for the cell's size, mostly for the ions' polarisation beyond it. The motion and its forces are only those within the cell. By the forces that set off that motion, the phonons' mean energy is 54 meV, and so the Huang–Rhys factor is 24. That makes the band 0.62 eV wide at half its height in the cold, and 0.70 eV at 300 K. The two states' parabolas cross 2.5 eV up, which is the classical barrier to capture without light. Any error in HSE06's gap passes into these energies. This capture is at the level (0/−1), 0.58 eV above the valence-band top and 4.87 eV below the conduction-band bottom. That isn't among the levels above, since the state at a charge of 0 misses being stable by 0.39 eV where it comes nearest. In that state, with one unpaired electron and 77% of the atoms' spin on one O, it has 7 O at 2.05 to 2.34 Å, where Hf had 7 O at 2.05 to 2.25 Å.", "Where Sc has a partly filled d or f shell, its levels are less sure, since its starting structures and spins come from semilocal functionals, and a hybrid too can misplace such a shell. That near the valence-band top, and at so high a charge, (+3/+2) may not lie in the gap at all, given the error of the correction for the cell's size.", "HSE06 often makes so wide a gap too narrow, by a few tenths of an eV or, in the widest, by over 2 eV, so levels may lie further from one edge or both than is given, and one just inside the true gap may be missed.", "The search can miss holes that are trapped on separate anions, and the hybrid was given a further start for them only where its notes say so, on one choice of atoms. So a state with several holes may lie lower than any here, by some tenths of an eV or more, which would move or add levels on the valence band's side.", "This Sc has no valence electron left to give once the defect's charge is −1, so at +1 and +3 the further holes are on the host's atoms."], "on DD-RSH-CAM": ["Our DFT code then relaxed the perfect cell and five of the defect's structures in DD-RSH-CAM, on the same lattice. The perfect cell's atoms moved by up to 0.06 Å, which gained 0.20 eV, and the defect's structures were given the same moves beforehand. The valence-band top and the gap of 6.53 eV are DD-RSH-CAM's by our DFT code for the crystal's own cell, whose atoms were relaxed likewise, but on a k-mesh and with its symmetry kept. That widened the gap by 0.14 eV. DD-RSH-CAM's share of exact exchange falls from 100% at short range to 21% at long range, which is the inverse of the crystal's electronic permittivity, and is half way between at 0.3 Å. Where a band edge is made of d levels whose shell isn't full, DD-RSH-CAM's gap can be far too wide: by 1 to 3 eV in the monoxides from MnO to NiO (Liu et al., 2020, J. Phys.: Condens. Matter 32, 015502). In our tests it is 0.7 eV too wide in TiO₂, whose shell is empty, and in LiCoO₂, whose cobalt has no moment, it is 6.5 eV where HSE06 gives 4.2.", "A charge of +3 or +2 isn't counted, since in r²SCAN the last carrier at +2 lies on the host, and is repelled by the defect.", "At each structure's end our DFT code searched for a lower electronic state, with the net spin free. The atoms were held in that search, so it can miss a state that is lower only once they have moved. For the states that count it found none more than 0.03 eV lower.", "With r²SCAN, VASP also relaxed the states that are stable or nearly so in a larger supercell, of 144 atoms whose images lie 12.4 Å apart, and corrected them likewise. That changed their energies by +0.06 eV at +2, +0.08 eV at +1, +0.01 eV at 0 and +0.01 eV at −1. DD-RSH-CAM wasn't run in that cell, and its energies at those charges are given the same changes. Any other charge takes the change of the nearest one that was repeated without a trapped carrier. Where its own hole is spread and not trapped, that state takes the change of the one without it.", "As the Fermi level rises through the gap, the defect's charge seems to go from +3 to +2, then +1, then −1. (+3/+2) isn't settled, and came out 0.64 eV above the valence-band top and 5.89 eV below the conduction-band bottom. (+2/+1) isn't settled, and came out 1.16 eV above the valence-band top and 5.37 eV below the conduction-band bottom. (+1/−1) lies 1.67 eV above the valence-band top and 4.85 eV below the conduction-band bottom. It takes more than one electron at once (negative U), and there the charge 0 lies 0.21 eV higher.", "Counting from the valence-band top, the study from r²SCAN's energies, in HSE06's gap of 5.4 eV, has (+2/+1) at 0.30 eV; (+1/−1) at 0.78 eV. That puts (+2/+1) 5.08 eV and (+1/−1) 4.60 eV below HSE06's conduction-band bottom. Not all of that study's levels are settled.", "At a charge of −1, it has 7 O at 2.06 to 2.34 Å, where Hf had 7 O at 2.05 to 2.26 Å. At a charge of +1, it has 7 O at 2.06 to 2.24 Å, where Hf had 7 O at 2.05 to 2.26 Å, and one O atom has moved 0.9 Å off its site, and two O have formed a bond of 1.44 Å. At a charge of +3, it has 7 O at 2.04 to 2.26 Å, where Hf had 7 O at 2.05 to 2.26 Å, and lies 0.3 Å off the site, and one O atom has moved 1.2 Å off its site, and two O have formed a bond of 1.41 Å.", "The defect's own relaxation in DD-RSH-CAM gained 2.22 eV at +3, 0.44 eV at +2, 0.07 eV at +1, 0.06 eV at 0 and 0.01 eV at −1.", "The following capture's numbers are only for information, and aren't settled, since one of its two states isn't counted as stable. At a charge of 0 the defect can capture an electron from the conduction-band bottom, which frees 5.06 eV. The atoms then move, by 2.7 amu^½ Å in mass-weighted distance, and give 1.47 eV to phonons, so the emission peaks at 3.59 eV. Of that relaxation, 0.37 eV is the correction for the cell's size, mostly for the ions' polarisation beyond it. The motion and its forces are only those within the cell. By the forces that set off that motion, the phonons' mean energy is 54 meV, and so the Huang–Rhys factor is 27. That makes the band 0.66 eV wide at half its height in the cold, and 0.75 eV at 300 K. The two states' parabolas cross 2.2 eV up, which is the classical barrier to capture without light. Any error in DD-RSH-CAM's gap passes into these energies. This capture is at the level (0/−1), 1.47 eV above the valence-band top and 5.06 eV below the conduction-band bottom. That isn't among the levels above, since the state at a charge of 0 misses being stable by 0.21 eV where it comes nearest. In that state, with one unpaired electron and 84% of the atoms' spin on one O, it has 7 O at 2.05 to 2.36 Å, where Hf had 7 O at 2.05 to 2.26 Å.", "Where Sc has a partly filled d or f shell, its levels are less sure, since its starting structures and spins come from semilocal functionals, and a hybrid too can misplace such a shell.", "The search can miss holes that are trapped on separate anions, and the hybrid was given a further start for them only where its notes say so, on one choice of atoms. So a state with several holes may lie lower than any here, by some tenths of an eV or more, which would move or add levels on the valence band's side.", "This Sc has no valence electron left to give once the defect's charge is −1, so at +1 and +3 the further holes are on the host's atoms."]}, "run_times": ["HSE06 single point, with a search for lower states, in our DFT code, 2 runs (72 atoms): 190 to 518 s each on 8 vCPUs (AMD EPYC, Intel Xeon).", "HSE06 relaxation, with a search for lower states, in our DFT code, 7 runs (72 atoms): 307 to 4,319 s each on 8 vCPUs (AMD EPYC, Intel Xeon).", "HSE06 band edges of the host in our DFT code (12 atoms): 26 s on 16 vCPUs (AMD EPYC).", "HSE06 relaxation of the host's own cell in our DFT code (12 atoms): 180 s on 8 vCPUs (Intel Xeon).", "HSE06 band edges of the host in our DFT code (12 atoms): 40 s on 8 vCPUs (AMD EPYC).", "DD-RSH-CAM single point, with a search for lower states, in our DFT code, 2 runs (72 atoms): 265 to 738 s each on 8 vCPUs (AMD EPYC).", "DD-RSH-CAM relaxation, with a search for lower states, in our DFT code, 7 runs (72 atoms): 609 to 9,572 s each on 8 vCPUs (AMD EPYC, Intel Xeon).", "DD-RSH-CAM band edges of the host in our DFT code (12 atoms): 32 s on 16 vCPUs (AMD EPYC).", "DD-RSH-CAM relaxation of the host's own cell in our DFT code (12 atoms): 278 s on 8 vCPUs (Intel Xeon).", "DD-RSH-CAM band edges of the host in our DFT code (12 atoms): 132 s on 8 vCPUs (AMD EPYC).", "HSE06 single point of a reference in our DFT code, 2 runs (2 atoms): 34 to 61 s each on 8 vCPUs (AMD EPYC).", "r²SCAN single point, with a search for lower states, in our DFT code, 4 runs (72 atoms): 38 to 99 s each on 8 vCPUs (AMD EPYC, Intel Xeon).", "r²SCAN single point of a reference in our DFT code, 2 runs (2 atoms): 7 to 11 s each on 8 vCPUs (AMD EPYC)."]}